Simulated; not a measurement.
{"formula": "CaFeSi2O6", "space_group": "C2/c", "property": "relaxed structure and ground state", "method": {"name": "vdW-DF2", "program": "VASP 6.6.1", "in_general": "The crystal is relaxed with density functional theory in VASP, a plane-wave PAW code, using vdW-DF2, a nonlocal van der Waals functional, with spin. DFT starts from a learned potential's guess (PET-MAD or PET-OMat) where that lies near the starting structure, and from the starting structure too where the guess goes far. A few collinear magnetic orders are tried wherever a moment survives, and the relaxation keeps the starting symmetry unless such an order lowers it. All this is at 0 K, for perfectly ordered crystals, without zero-point energy, spin–orbit coupling or a Hubbard U. VASP gives the energies, forces and stresses, and our own optimiser moves the atoms and the cell, with the stress corrected for the finite cutoff.", "caveats": ["This functional's exchange is a GGA's, which makes a magnetic insulator's gap far too narrow, or closes it. In our test rev-vdW-DF2 gave NiCl₂ 1.0 eV, where HSE06 gave 4.2."]}, "notes": ["This functional's exchange is a GGA's, which makes a magnetic insulator's gap far too narrow, or closes it. In our test rev-vdW-DF2 gave NiCl₂ 1.0 eV, where HSE06 gave 4.2."], "caution": "Some of these results are doubtful; see the notes after them.", "structure": {"cell": {"a": 10.089, "b": 9.128, "c": 5.326, "beta": 104.04}, "sites": [["Ca", "4e", 0, 0.1991, 0.25], ["Fe", "4e", 0, 0.5888, 0.25], ["Si", "8f", 0.2111, 0.0938, 0.7674], ["O", "8f", 0.1226, 0.4061, 0.1554], ["O", "8f", 0.134, 0.2457, 0.6718], ["O", "8f", 0.1502, 0.0229, 0.0123]], "relaxed_in": "vdW-DF2", "starting_structure": "a measured one from the Crystallography Open Database", "before_relaxation": {"space_group": "C2/c", "cell": {"a": 9.845, "b": 9.029, "c": 5.245, "beta": 104.78}, "sites": [["Ca", "4e", 0, 0.1997, 0.25], ["Fe", "4e", 0, 0.5925, 0.25], ["Si", "8f", 0.2122, 0.0924, 0.7675], ["O", "8f", 0.1196, 0.4099, 0.1523], ["O", "8f", 0.1372, 0.2464, 0.6768], ["O", "8f", 0.1499, 0.0197, 0.0074]]}}, "values": {"volume_Å3_per_atom": 11.89, "density_g_per_cm3": 3.46, "formation_energy_eV_per_atom": -2.746, "band_gap_eV": 0.13, "least_direct_gap_eV": 0.13, "magnetic_order": "ferromagnetic", "net_spin_moment_μB_per_formula_unit": 4.0, "largest_atomic_spin_moment_μB": 3.41}, "measured": ["Measured at 298 K: a = 9.845 Å, b = 9.029 Å, c = 5.245 Å and β = 104.78° (Redhammer, American Mineralogist, 2006; COD 9010072). The relaxed volume is 5.5% larger. In the measured cell, the relaxed fractional coordinates put every atom within 0.05 Å of its measured place."], "notes_on_the_results": {"notes": ["Relaxed CaFeSi₂O₆: space group C2/c, 20 atoms in the primitive cell, 11.89 Å³ per atom, 3.46 g/cm³", "Neighbours: Ca has 8 O (4 at 2.36 to 2.38 and 4 at 2.71 to 2.72 Å). Fe has 6 O (2 at 2.13 and 4 at 2.21 Å) [FeO₆ octahedron, angles 82 to 94°]. Si has 4 O at 1.61 to 1.72 Å [SiO₄ tetrahedron, angles 103 to 118°]. O1 has 1 Si at 1.63 Å, 2 Fe at 2.21 Å and 1 Ca at 2.38 Å. O2 has 1 Si at 1.61 Å, 1 Fe at 2.13 Å and 1 Ca at 2.36 Å. O3 has 2 Si at 1.70 and 1.72 Å (136° apart) and 2 Ca at 2.71 and 2.72 Å. The shortest Fe–Fe distance is 3.12 Å, Si–Si 3.17 Å, Ca–Si 3.19 Å, Ca–Fe 3.29 Å and Fe–Si 3.38 Å.", "Formation energy: −2.746 eV per atom, from fcc Ca (space group Fm-3m), ferromagnetic bcc Fe (space group Im-3m), Si (space group Fd-3m) and O₂ molecules.", "Magnetism: undecided, since the lowest states are too close to rank with confidence. One has opposed spins and no net moment, and the results here are for another, which is ferromagnetic, with a net moment of 4.00 μB per formula unit (μ₀M = 0.392 T). The moments within atomic spheres, whose radii are about 0.4 of each atom's shortest bond and so grow with it, are Fe 3.41, O1 0.07, O2 0.05 μB.", "No state is clearly lower than this one, of those found from 11 collinear starts. On the structure relaxed from parallel spins, rougher runs with fewer k-points give the states these energies in meV per Fe, by the share of Fe–Fe pairs that are opposed: none at 3.12 Å, half at 5.89 Å and half at 6.80 Å, −9.1; none at 3.12 Å, all at 5.89 Å and all at 6.80 Å, −7.5; parallel, 0; half at 3.12 Å, all at 5.89 Å and half at 6.80 Å, +26; all at 3.12 Å, half at 5.89 Å and half at 6.80 Å, +45. With each relaxed and with the full k-points, the best other state lies 2.1 meV per Fe lower. That is within these runs' error, and here parallel spins are shown. The list leaves out further states, from +27 up.", "Band gap (vdW-DF2): 0.13 eV, direct, at Γ. Both edges belong to the minority spin."]}, "run_times": {"this_calculation": ["VASP, vdW-DF2 single point, 21 runs: from 45 s (20 atoms, 40 k-points, light settings) to 92 min (40 atoms, 48 k-points, spin-polarised) on 32 vCPUs, summing to 5.6 h.", "The learned potential PET-OMat, finite-difference Hessian to precondition DFT's relaxation, 3 runs: from 9 s (20 atoms) to 18 s (40 atoms) on 4 vCPUs (AMD EPYC), summing to 40 s.", "VASP, vdW-DF2 relaxation, 4 runs (spin-polarised): from 8.1 min (20 atoms, 40 k-points, 4 steps) to 87 min (20 atoms, 90 k-points, 3 steps) on 32 vCPUs (Intel Xeon), summing to 2.7 h.", "VASP, vdW-DF2 single point with band energies (20 atoms, 96 k-points, bands at 191 k-points, spin-polarised): 17 min on 32 vCPUs (Intel Xeon).", "Together these used 275 vCPU-hours."]}}